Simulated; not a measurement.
{"formula": "LaPuO5", "space_group": "C2/c", "property": "refractive index and optical absorption", "method": {"name": "r²SCAN by independent particles, moved to HSE06's gap, without excitons, local fields, phonons or spin–orbit coupling", "program": "dft", "known_error": "We have no test on magnets, and in our tests on 54 other crystals with direct gaps over 1.2 eV, it missed the refractive index measured below the gap by 3% on average."}, "notes": ["In a magnet one shift for all transitions is crude, and those within an ion's own shell, which colour many such crystals, are missing. With Pu, spin–orbit coupling could lower the edge by anything from almost nothing to about 1.2 eV, and no value from this spectrum is corrected for that. If p, d or f levels of Pu form a band edge, spin–orbit coupling mixes them, which can brighten a weak or forbidden transition, though not one that parity forbids, and can shrink the spread between polarisations. r²SCAN misplaces the f levels of La and Pu, so the transitions from or to them are unreliable.", "Spin–orbit coupling, which is left out, splits a partly filled f shell, and may change the gap and this spectrum markedly.", "The onsets share the error of HSE06's gap. We have no test on such magnets, and in our tests on four magnetic dioxides of actinides HSE06 missed the measured gap by 0.3 eV on average.", "The remaining notes are on the crystal's structure and ground state.", "A partly filled 5f shell has several states in r²SCAN, and a calculation can end in one that is up to 0.1 eV per atom above the lowest, with another gap and another ranking of the magnetic orders.", "r²SCAN puts the filled 5f levels of plutonium too high and the empty ones too low, so the real gap may be much wider than r²SCAN's, as it was by 1.5 to 2 eV in our tests of three dioxides.", "With spin–orbit coupling a gap in r²SCAN is usually too narrow, so it needn't be nearer the real one than the gap without.", "r²SCAN can choose the wrong magnetic order, or give one to a crystal that really has none."], "caution": "The crystal's structure or ground state is in some doubt; see the notes after the results.", "values": {"refractive_index_at_long_wavelengths": 2.17, "electronic_permittivity": 4.69, "refractive_index_at_589_nm": 2.28, "refractive_index_at_589_nm_by_polarisation": {"at 3° from c": 2.22, "nearly perpendicular to the bc plane": 2.25, "along b": 2.37}, "birefringence_at_long_wavelengths": 0.153, "birefringence_at_589_nm": 0.151, "abbe_number": 12, "onset_of_direct_absorption_at_1_per_μm_eV": 3.31, "onset_above_band_gap_eV": 0.27, "onset_of_direct_absorption_at_10_per_μm_eV": 3.43, "direct_absorption_at_589_nm_per_μm": 0, "efficiency_of_an_ideal_solar_cell_0.5_μm_thick_by_direct_absorption_percent": 2.2}, "structure": {"cell": {"a": 9.49, "b": 6.689, "c": 8.237, "beta": 115.74}, "sites": [["La", "4e", 0, 0.4549, 0.25], ["Pu", "4a", 0, 0, 0], ["O", "4e", 0, 0.0934, 0.25], ["O", "8f", 0.0048, 0.2935, 0.9681], ["O", "8f", 0.2172, 0.0078, 0.6103]], "relaxed_in": "r²SCAN", "starting_structure": "a calculated one from the Alexandria database"}, "ground_state": {"method": "r²SCAN", "program": "dft", "energy_above_hull_meV_per_atom": 52, "magnetic_order": "antiferromagnetic"}, "notes_on_the_results": {"notes": ["Every transition is moved up by 1.29 eV, which makes the least direct gap 3.04 eV, as in HSE06. That is also its band gap.", "The transition across r²SCAN's least direct gap is forbidden or nearly so: its Kane energy 2|p|²/m is under 0.01 eV. No transition at that point up to 3.0 eV higher has a mean Kane energy of 1 eV.", "Some polarisation reaches 1 per μm at 3.29 eV, and at 3.40 eV all of them do, a spread of 0.11 eV. The first polarisation lies at 6° from c and the last perpendicular to the bc plane, 88° apart.", "Up to 10 eV, the mean ε₂, smoothed by 0.1 eV, has 5 peaks, of which the lowest in energy and the most prominent are 4.9 at 4.3 eV, 3.1 at 5.5 eV, 5.1 at 6.6 eV and 4.3 at 8.2 eV.", "Sunlight (AM1.5G) offers 1.6 mA/cm² above the band gap of 3.04 eV, of which a film 500 nm thick on a mirror, with no reflection at its front, absorbs 0.9. With only the radiative loss of a perfect absorber with that gap, a film's efficiency would be 2.2%.", "The remaining notes are on the crystal's structure and ground state.", "The ground state's moments on plutonium are the spins alone, without the orbital moments that spin–orbit coupling brings. The real moments on plutonium, and their order, may be quite different, or they may vanish."]}, "run_times": {"this_property": ["HSE06 single point with band energies, 2 runs (28 atoms, 18 k-points, bands at 7 k-points, spin-polarised): 22 to 31 min each on 16 vCPUs (AMD EPYC).", "PBEsol+U single point, 2 runs (28 atoms, 8 k-points, spin-polarised): 43 to 61 s each on 4 vCPUs (Intel Xeon).", "PBEsol+U search for the lowest filling of the orbitals (28 atoms, 8 k-points, spin-polarised, light settings): 2.1 min on 4 vCPUs (Intel Xeon).", "r²SCAN single point with independent-particle optics, 2 runs (28 atoms, 96 k-points, spin-polarised): 3.4 min (1 k-point for the optics, 138 empty bands) and 49 min (191 empty bands, k·p interpolation between the k-points) on 16 vCPUs.", "Together these used 28 vCPU-hours."]}}